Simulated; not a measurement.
{"formula": "Y10Ge3Sb3", "space_group": "P-62m", "property": "surface energy and work function", "of": {"face": "(1 0 -1 1)", "terminations": ["2 Y, with Ge at 0.67 Å beneath it as cut", "Sb, with Y at 0.08 Å beneath it as cut"]}, "method": {"name": "r²SCAN on a slab", "program": "dft", "known_error": "In our r²SCAN tests, work functions were 0.2 eV too low on average and up to 0.7 (37 faces of 16 crystals), and five elements' mean surface energies within 21% of measurement; compounds' are untested."}, "notes": ["The surface stress is rough: in our test on one face of a metal, it went from 0.8 to 1.9 N/m with the mesh and the thickness.", "The slab's two sides differ, so its energy and stress are their means, and any pair of numbers is in the order of the terminations.", "The slab is bare and stoichiometric. A learned potential (PET-OMat) chose its cut and starting positions, from which r²SCAN relaxed it, with its middle held. A reconstruction may have been missed, and no other thickness was tried.", "The values leave out spin–orbit coupling."], "structure": {"cell": {"a": 8.741, "c": 6.398}, "sites": [["Y", "3f", 0.2449, 0, 0], ["Y", "3g", 0.7561, 0, 0.5], ["Y", "4h", "1/3", "2/3", 0.243], ["Ge", "3f", 0.6124, 0, 0], ["Sb", "3g", 0.3929, 0, 0.5]], "relaxed_in": "r²SCAN", "starting_structure": "a calculated one from the Alexandria database", "slab": {"atoms": 48, "thickness_A": 14.7, "surface_cell": {"a": 8.74, "b": 10.83, "gamma": 66.2}}}, "values": {"mean_surface_energy_J_per_m2": 1.16, "work_function_eV": [2.9, 3.31], "mean_tensile_surface_stress_averaged_over_directions_N_per_m": 1.3, "outer_atoms_move_out_from_slab_middle_A": [{"Y": -0.29}, {"Sb": 0.1}]}, "ground_state": {"method": "r²SCAN", "program": "dft", "energy_above_hull_meV_per_atom": 28, "magnetic_order": "none"}, "notes_on_the_results": {"notes": ["The cut breaks 20.8 Y–Y (3.11 to 3.85 Å), 10.4 Y–Sb (3.00 to 3.45 Å) and 9.2 Y–Ge (2.97 to 3.44 Å) bonds per nm², for the two new faces together.", "Another cut of this face gives 1.2 J/m², as the mean of its two sides.", "Another cut of this face gives 1.17 J/m²."]}, "run_times": {"this_property": ["The learned potential PET-OMat, first guess at the structure, which DFT may not use (16 atoms): 8 s on 4 vCPUs (Intel Xeon).", "The learned potential PET-OMat, screening and relaxations of candidate slabs, 3 runs (at most 112 atoms): from 44 s (1 face) to 2.3 min (12 faces) on 16 vCPUs, summing to 4.0 min.", "r²SCAN relaxation in a fixed cell, 6 runs (cell with vacuum): from 29 s (32 atoms, 25 k-points, 5 steps) to 7.4 min (96 atoms, 10 k-points, 7 steps) on 16 vCPUs, summing to 19 min.", "r²SCAN single point, 10 runs: from 22 s (32 atoms, 49 k-points, cell with vacuum) to 8.8 min (48 atoms, 35 k-points, cell with vacuum) on 16 vCPUs, summing to 23 min.", "Together these used 12 vCPU-hours.", "These runs were for 6 cuts of its faces together."]}}